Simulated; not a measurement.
{"formula": "YNi2", "space_group": "P6/mmm", "property": "altermagnetism and spin splitting", "method": {"name": "r²SCAN", "program": "dft", "known_error": "Its classing of a given order agreed with a second analysis for all 137 antiferromagnets in our tests, so it is as sure as the calculated order and structure."}, "caution": "The crystal's structure or ground state is in some doubt; see the notes after the results.", "values": {"is_altermagnet": false, "largest_spin_moment_within_a_sphere_μB": 0.4}, "structure": {"cell": {"a": 3.94, "c": 3.81}, "sites": [["Y", "1a", 0, 0, 0], ["Ni", "2d", "1/3", "2/3", 0.5]], "relaxed_in": "r²SCAN", "starting_structure": "a calculated one from the Alexandria database"}, "ground_state": {"method": "r²SCAN", "program": "dft", "energy_above_hull_meV_per_atom": 28, "magnetic_order": "antiferromagnetic"}, "notes_on_the_results": {"notes": ["In the calculated order, spins are parallel out to 2.27 Å, and opposed in all of the Ni–Ni pairs at 3.81 Å and in none at 3.94 Å. The real crystal's pattern can be another.", "It isn't an altermagnet, since a translation takes one spin's atoms to the other's, which makes the two spins' bands the same at every k-point. None of the orders that were searched is one.", "The remaining notes are on the crystal's structure and ground state.", "Another structure of this formula, one from the Materials Project in space group Fd-3m, lies 23 meV per atom below the crystal.", "DFT often gives a metal weak moments that the real one lacks, so this one's may not be real."]}}